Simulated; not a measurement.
{"formula": "CsCu2PtCl8", "space_group": "R-3", "property": "Bader charges", "method": {"name": "r²SCAN+U+rVV10 (U = 3 eV on Cu), with Bader's analysis of the density", "program": "our DFT code", "known_error": "In our tests on over 100 crystals, our DFT code's and VASP's mean charges of an element differed by 0.01 e in the median, and by about 0.3 e at most, in perchlorates, where our DFT code's match a calculation with all the electrons."}, "notes": ["Sites are numbered by element in the order of the structure's list, and are given only where an element's atoms differ by 0.05 e or more.", "A Bader charge is not an oxidation state: in a salt it's usually smaller, and in an alloy it also counts how the atoms share the space.", "Our own script averages the atoms' charges, and gives any maximum of the density on a bond between two like atoms of a non-metal or metalloid to those atoms.", "Electrons between the atoms, as in an electride, count as an atom's unless the density has a maximum there.", "The values leave out spin–orbit coupling.", "The remaining notes are on the crystal's structure and ground state.", "r²SCAN+U+rVV10 can choose the wrong magnetic order, or give one to a crystal that really has none."], "caution": "The crystal's structure or ground state is in some doubt; see the notes after the results.", "structure": {"cell": {"a": 6.174, "c": 26.732}, "sites": [["Cs", "3a", 0, 0, 0], ["Cu", "6c", 0, 0, 0.2358], ["Pt", "3b", 0, 0, 0.5], ["Cl", "6c", 0, 0, 0.3177], ["Cl", "18f", 0.0245, 0.3207, 0.5507]], "relaxed_in": "r²SCAN+U+rVV10 (U = 3 eV on Cu)", "starting_structure": "a calculated one from the Alexandria database"}, "values": {"mean_charges_e": {"Cs": 0.88, "Cu": 0.84, "Pt": 1.05, "Cl": -0.45}, "charges_of_unlike_sites_e": {"Cl1": -0.58, "Cl2": -0.41}, "mean_basin_volumes_Å3": {"Cs": 36.3, "Cu": 13.4, "Pt": 14.5, "Cl": 27.1}}, "ground_state": {"method": "r²SCAN+U+rVV10", "program": "our DFT code", "energy_above_hull_meV_per_atom": 92, "magnetic_order": "ferromagnetic", "kind_of_order_is_decided_in_this_method": false}, "notes_on_the_results": {"notes": ["The remaining notes are on the crystal's structure and ground state.", "The magnetic order is undecided, since the lowest states are too close to rank with confidence.", "The Cu ions lie on a symmetry axis and, by a rough count from the net moment, may have their d level partly filled. Uniform strains that split it led to no clearly lower state, but no run started from a Jahn–Teller distortion that alternates from ion to ion. So r²SCAN+U+rVV10 could have missed a gap that needs such a distortion, or an order of the orbitals or charges.", "The ground state's Fermi level lies about 0.1 eV below a gap of about 0.9 eV, with 1 hole between them for every 12 atoms.", "The crystal comes out as a metal with its U, which suits insulators: a U favours moments, and an order of charges or orbitals that would open a gap can be missed."]}, "run_times": {"this_property": ["Our DFT code, r²SCAN+U+rVV10 single point with Bader charges (12 atoms, 384 k-points, spin-polarised): 85 s on 16 vCPUs (Intel Xeon)."]}}